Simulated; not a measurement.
{"fragment": "SiH3F", "formula": "SiH3F", "face": "MnP-type RhSi(011)", "about": "Part of a network of reactions for the thermal atomic layer deposition of RhSi on itself. The slab was cut from the crystal at rev-vdW-DF2's lattice (a = 5.570, b = 3.107, c = 6.393 Å), and is 7.0 Å thick, with its lowest 50% of atoms held and Si outermost. In rev-vdW-DF2 it had the lowest surface energy of 38 endings of 9 low-index faces that aren't polar, each in its smallest cell, at chemical potentials midway between those of the film's equilibria with its two neighbouring solids. In rev-vdW-DF2's tests of this slab with Cl, CO and an adatom, a finer k-mesh than the energies' moved an energy of adsorption by up to 0.02 eV (1.2%), and more held layers by 0.05 eV (3.8%), where the percentages are of those energies' mean size. The film is taken to be this form of the crystal, though it may grow in another, or be amorphous.", "method": "Plane-wave PAW DFT. rev-vdW-DF2 made the structures and vibrations, from starts that learned potentials proposed, and r²SCAN+rVV10, optB88-vdW and RPBE are single points on those structures. optB88-vdW is close kin to rev-vdW-DF2, so their agreement shows little, and RPBE has no dispersion, so it binds large fragments too weakly. A star marks what is adsorbed. Each fragment is alone in its cell on a clean face, where a film that grows is crowded and rough. Energies are electronic, with no zero-point energy unless they say so. The slab is Rh48Si48, with its lowest 48 atoms held, in a cell of 1.58 nm² by 25 Å, with a dipole correction. Its k-mesh is 2×2 shifted for structures and 2×2 shifted for energies, which are extrapolated from a Gaussian smearing of 0.2 eV. Each energy had a search for lower electronic states. rev-vdW-DF2's also tested for a magnet, and the other methods have spin only where it found one. Free molecules and solids were relaxed in rev-vdW-DF2 too, in cells and meshes of their own, and each method has one cutoff for them and the slab. Atoms count as bonded within 1.22 times the sum of their covalent radii plus 0.1 Å, and hollows of different stacking aren't told apart. Wavenumbers are with the slab held still, so by the reduced mass the stretch of a bond to one of its atoms is too low, by up to about half where that atom is much the lighter.", "search": "The learned potential PET-MAD relaxed 40 starts, which were made by bringing the free molecule down onto the face, so a form that lies behind a barrier isn't among them. It then tried 16 changes to the lowest. Another learned potential relaxed 96 more starts. DFT relaxed 5 of the proposed structures.", "known_errors": ["Against 9 binding energies of H, O and small molecules on Ru, Rh and Ir, derived from measurements, the mean absolute error was 0.33 eV (29% of the mean size) in rev-vdW-DF2, 0.49 (43%) in r²SCAN+rVV10, 0.33 (29%) in optB88-vdW and 0.29 (25%) in RPBE. In rev-vdW-DF2, all of them were too strong. RPBE's error is mostly that of NH₃ and two alkanes, which it binds too weakly or not at all. In rev-vdW-DF2, 7 differences between them of over 0.2 eV (0.61 on average) were 25% off, and 100% had the right sign. So rev-vdW-DF2 missed our pass mark (0.2 eV and 25%, with differences under 50% off and 85% right in sign). Trends between faces are barely tested. No measured case had a halogen, a precursor or a large ligand, or was on Mo or a compound.", "A random 75 early fragments were searched again, about three times as hard and from another seed. In rev-vdW-DF2 that found a state over 0.1 eV lower (3% of a mean formation energy) in 6 of them, by at most 0.8 eV. The larger ones among them had had about 50 to 65 starts on PET-MAD, where later ones have 112."], "adsorption_energy_eV": {"reaction": "SiH3F(g) → SiH3F*", "rev-vdW-DF2": -0.68, "r²SCAN+rVV10": -0.89, "optB88-vdW": -0.58, "RPBE": -0.12, "range": "0.77 eV, 136% of their mean size (0.31 eV without RPBE)", "signs": "agree"}, "formation_energy_eV": {"reaction": "HF(g) + SiH4(g) → SiH3F* + H2(g)", "rev-vdW-DF2": -1.78, "r²SCAN+rVV10": -2.04, "optB88-vdW": -1.74, "RPBE": -1.1, "range": "0.94 eV, 56% of their mean size (0.30 eV without RPBE)", "signs": "agree"}, "desorption": {"about": "Whole, by detailed balance with an ideal gas, assuming that every collision sticks with no barrier, on 15 sites a nm². It may react sooner. The adsorbate's atoms vibrate harmonically on a rigid slab, with imaginary modes and those under 50 cm⁻¹ raised to that, which understates the entropy of what is loosely bound.", "°C": [200, 300, 400], "rev-vdW-DF2_zero_point_change_on_adsorbing_eV": -0.01, "free_energy_of_adsorption_at_10_Pa_eV": {"rev-vdW-DF2": [0.52, 0.77, 1.02], "r²SCAN+rVV10": [0.31, 0.56, 0.81], "optB88-vdW": [0.62, 0.87, 1.12]}, "log10_rate_constant_per_s": {"rev-vdW-DF2": [9.6, 10.8, 11.6], "r²SCAN+rVV10": [7.4, 9.0, 10.0], "optB88-vdW": [10.7, 11.7, 12.3], "range": [3.3, 2.7, 2.3]}, "unbound_at_this_structure_or_too_weakly_bound_for_a_rate_in": ["RPBE"]}, "in_rev-vdW-DF2": {"bonded": "Si to 1 Rh and 1 Si; H to 1 Si; H to 1 Rh", "bonds_to_the_slab_Å": {"Si2–Rh(s)": [2.31], "Si2–Si(s)": [2.58], "H4–Si(s)": [1.68], "H5–Rh(s)": [1.71]}, "own_bonds_Å": {"F1–Si2": 1.61, "Si2–H3": 1.49, "Si2–H4": 1.69, "Si2–H5": 1.74}, "bader_charge_e": -0.11, "bader_charges_e": {"F1": -0.86, "Si2": 2.42, "H3": -0.63, "H4": -0.71, "H5": -0.34}, "work_function_eV": {"clean": 4.84, "with_it": 4.79}, "d_band_centre_of_the_bonded_atoms_when_clean_eV": -2.07, "largest_move_of_a_slab_atom_Å": 0.25, "wavenumbers_cm-1": "54 99 179 233 316 434 554 735 759 837 931 1242 1411 1579 2163", "poses_and_their_eV_above_it_on_the_structures_mesh": [["Si to 1 Rh and 1 Si; H to 1 Si; H to 1 Rh", 0.0], ["Si to 1 Rh; H to 1 Rh", 0.12], ["Si to 1 Rh; H to 1 Rh", 0.19], ["H to 1 Rh", 0.33]], "structure_Å": "F1 0.00 0.00 2.63; Si2 -1.43 0.18 1.91; H3 -2.48 0.21 2.96; H4 -1.34 1.87 1.78; H5 -1.59 -1.35 1.11; Rh(s) -1.79 -0.39 -0.29; Si(s) -1.59 2.04 0.12"}, "doubts": ["Some of these results are doubtful; see the notes after them."], "notes_on_the_results": {"doubts": ["In DFT 1 of its 5 starts didn't stay whole, and the lowest of those became SiH2F* + H*, so this minimum may be a high and short-lived one, whose energy is no guide to how strongly the face binds it."]}, "run_times": ["a search for a fragment's poses with the learned potential PET-MAD (101 atoms): 183 s on 16 vCPUs (AMD EPYC).", "relaxations with a learned potential, and not DFT (101 atoms): 12 s on one shared H100.", "rev-vdW-DF2 relaxation of a slab, 6 runs (96 to 101 atoms): 34 to 813 s each on 16 vCPUs (AMD EPYC, Intel Xeon).", "rev-vdW-DF2 single point on a slab, with a search for lower electronic states, 3 runs (96 to 101 atoms): 30 to 306 s each on 16 vCPUs (AMD EPYC, Intel Xeon).", "r²SCAN+rVV10 single point on a slab, with a search for lower electronic states, 2 runs (96 to 101 atoms): 138 to 170 s each on 16 vCPUs (AMD EPYC, Intel Xeon).", "optB88-vdW single point on a slab, with a search for lower electronic states, 2 runs (96 to 101 atoms): 26 to 43 s each on 16 vCPUs (AMD EPYC).", "RPBE single point on a slab, with a search for lower electronic states, 2 runs (96 to 101 atoms): 19 to 42 s each on 16 vCPUs (AMD EPYC).", "rev-vdW-DF2 force constants of an adsorbate by finite differences in the DFT code (101 atoms): 1,938 s on 16 vCPUs (Intel Xeon)."]}